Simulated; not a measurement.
{"formula": "Ba2ZrTiO6", "space_group": "Fm-3m", "property": "core-level shift in X-ray photoemission", "of": {"line": "Ti 2p", "reference": "titanium, in space group 194"}, "method": {"name": "r²SCAN without spin–orbit coupling, with a core electron taken out of one atom in a supercell of 80 atoms, and the valence electrons relaxed (ΔSCF). Our own script subtracts the reference crystal's result", "program": "VASP 6.6.1, with our DFT code and pydefect 0.10.1 for a charged supercell's images", "known_error": "In our tests on 16 lines of oxides with a gap, 11 shifts were 0.4 to 1.5 eV above the measured ones, by 1.1 on average, and the others, which were Ti's and those of the narrow-gap Bi₂O₂Se, were up to 0.8 below them."}, "notes": ["The hole leaves the supercell charged. The screening part includes a correction of +0.39 eV for its periodic images, with the electrons' permittivity of 5.1 that our DFT code gives in r²SCAN.", "Counted from the valence band's top, as the known error's measurements of such crystals are too, a shift tells as much of that top as of the atom's charge. Counted from the Fermi level, as most spectra are, the line would lie higher by up to that top's real distance from the conduction band. The top is r²SCAN's, whose error differs between kinds of state, so a small shift between two crystals with unlike tops may be the functional's.", "A positive shift is a higher binding energy than the reference's. The initial-state part is from the level's depth in the ground state, and the screening part is positive where the hole is screened less well than in the reference. Satellites, vibrations and surfaces are left out.", "The level's depth is from the crystal's own cell, and the screening part from two runs of the supercell with the same settings, with the hole and without. There the hole's atom is a species of its own, and the others may have softer PAW files.", "The reference was calculated at its measured structure.", "The remaining notes are on the crystal's structure and ground state.", "The gap in r²SCAN is typically 20 to 30% too narrow, by our tests."], "structure": {"cell": {"a": 8.191}, "sites": [["Ba", "8c", 0.25, 0.25, 0.25], ["Zr", "4a", 0, 0, 0], ["Ti", "4b", 0.5, 0.5, 0.5], ["O", "24e", 0.2573, 0, 0]], "relaxed_in": "r²SCAN", "starting_structure": "a calculated one from the Open Quantum Materials Database"}, "values": {"binding_energy_from_the_valence_band_top_eV": 455.47, "binding_energy_shift_eV": 1.67, "initial_state_part_eV": -0.09, "screening_part_eV": 1.77, "counted_from": "the valence band's top", "reference_counted_from": "the Fermi level"}, "ground_state": {"method": "r²SCAN", "program": "our DFT code", "energy_above_hull_meV_per_atom": 1, "magnetic_order": "none"}, "run_times": {"this_property": ["Our DFT code, r²SCAN DFPT permittivity and Born charges with their ground state (10 atoms, 5×5×5 k-mesh, further k-points of its own for the field's response): 14 s on 4 vCPUs (AMD EPYC).", "pydefect, image-charge correction: 2 s on 4 vCPUs (Intel Xeon).", "Its runs, timed or not, include those on its reference."]}}